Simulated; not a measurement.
{"formula": "Ni8RuRh2", "space_group": "C2/m", "property": "Bader charges", "method": {"name": "r²SCAN, with Bader's analysis of the density", "program": "our DFT code", "known_error": "In our tests on over 100 crystals, our DFT code's and VASP's mean charges of an element differed by 0.01 e in the median, and by about 0.3 e at most, in perchlorates, where our DFT code's match a calculation with all the electrons."}, "notes": ["A Bader charge is not an oxidation state: in a salt it's usually smaller, and in an alloy it also counts how the atoms share the space.", "Our own script averages the atoms' charges, and gives any maximum of the density on a bond between two like atoms of a non-metal or metalloid to those atoms.", "Electrons between the atoms, as in an electride, count as an atom's unless the density has a maximum there.", "The remaining notes are on the crystal's structure and ground state.", "The ground state leaves out spin–orbit coupling, which is strong on Ru and Rh, and can change or remove the moments, and with them the order and any gap.", "r²SCAN can give a metal moments that are too large, or that the real one lacks, and can choose the wrong order."], "values": {"mean_charges_e": {"Ni": 0.08, "Ru": 0.0, "Rh": -0.31}, "mean_basin_volumes_Å3": {"Ni": 10.6, "Ru": 14.0, "Rh": 14.5}}, "structure": {"cell": {"a": 8.02, "b": 3.59, "c": 9.177, "beta": 105.04}, "sites": [["Ni", "4i", 0.0905, 0, 0.6311], ["Ni", "4i", 0.272, 0, 0.9099], ["Ni", "4i", 0.3697, 0, 0.5468], ["Ni", "4i", 0.4523, 0, 0.1831], ["Ru", "2a", 0, 0, 0], ["Rh", "4i", 0.1836, 0, 0.2782]], "relaxed_in": "r²SCAN", "starting_structure": "a calculated one from the Alexandria database"}, "ground_state": {"method": "r²SCAN", "program": "our DFT code", "energy_above_hull_meV_per_atom": 41, "magnetic_order": "ferromagnetic"}, "run_times": {"this_property": ["Our DFT code, r²SCAN single point with Bader charges (11 atoms, 768 k-points, spin-polarised): 88 s on 16 vCPUs (AMD EPYC)."]}}